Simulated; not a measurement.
{"formula": "Sr3AgGa3", "space_group": "C2/m", "property": "Bader charges", "method": {"name": "r²SCAN, with Bader's analysis of the density", "program": "our DFT code", "known_error": "In our tests on over 100 crystals, our DFT code's and VASP's mean charges of an element differed by 0.01 e in the median, and by about 0.3 e at most, in perchlorates, where our DFT code's match a calculation with all the electrons."}, "notes": ["Sites are numbered by element in the order of the structure's list, and are given only where an element's atoms differ by 0.05 e or more.", "A Bader charge is not an oxidation state: in a salt it's usually smaller, and in an alloy it also counts how the atoms share the space.", "Our own script averages the atoms' charges, and gives any maximum of the density on a bond between two like atoms of a non-metal or metalloid to those atoms.", "Electrons between the atoms, as in an electride, count as an atom's unless the density has a maximum there."], "structure": {"cell": {"a": 11.324, "b": 4.774, "c": 15.681, "beta": 109.17}, "sites": [["Sr", "4i", 0.0327, 0, 0.2704], ["Sr", "4i", 0.1793, 0, 0.5738], ["Sr", "4i", 0.3239, 0, 0.8897], ["Ag", "4i", 0.3827, 0, 0.1156], ["Ga", "4i", 0.0683, 0, 0.9521], ["Ga", "4i", 0.3326, 0, 0.2745], ["Ga", "4i", 0.4821, 0, 0.5779]], "relaxed_in": "r²SCAN", "starting_structure": "a calculated one from the Alexandria database"}, "values": {"mean_charges_e": {"Sr": 1.31, "Ag": -0.82, "Ga": -1.04}, "charges_of_unlike_sites_e": {"Sr1": 1.3, "Sr2": 1.27, "Sr3": 1.37, "Ga1": -0.65, "Ga2": -1.18, "Ga3": -1.29}, "mean_basin_volumes_Å3": {"Sr": 22.3, "Ag": 29.7, "Ga": 34.6}}, "ground_state": {"method": "r²SCAN", "program": "our DFT code", "energy_above_hull_meV_per_atom": 55, "magnetic_order": "none"}, "run_times": {"this_property": ["Our DFT code, r²SCAN single point with Bader charges (14 atoms, 288 k-points): 16 s on 16 vCPUs (AMD EPYC)."]}}